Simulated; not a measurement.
{"material": "amorphous As₂₇Ge₂₃Te₃₆Se₁₄", "family": "selector and phase-change alloys", "design": {"base": "Te", "second": "Ge", "second_percent": 23, "third": "Se", "third_percent": 14, "fourth": "As", "fourth_percent": 27}, "nominal_atomic_percent": {"As": 27.0, "Ge": 23.0, "Se": 14.0, "Te": 36.0}, "method": "One cell of this glass, which learned potentials quenched from the melt and DFT then relaxed. One cell's values scatter about the glass's. The melts were cooled under a load, which was chosen to bring six trial glasses near their measured densities. So fast a quench leaves more disorder than a real glass has, and the composition may really crystallise or unmix. VASP then calculated the cells in r²SCAN+rVV10 at one k-point, without spin. A cell counts as relaxed if no force is over 0.15 eV/Å. A learned potential proposes how the ions follow a strain or a field, and directions in which it slides are pinned. That can leave one cell's modulus a fifth too high. The moduli are Voigt's averages, an upper bound. Neighbours are counted within 0.4 Å of the sum of their covalent radii but not across four-membered rings, and their means are over the atoms. The mean bond length averages each kind of bond's median. The formation energy is from the elements' crystals and molecules, whose runs had their own cutoff and k-meshes, with no correction. The electrons' responses are plain r²SCAN's. The spectrum is of independent electrons on a finer mesh, with the empty bands raised by HSE06's shift. Tauc's line is fitted where α is 100,000 to 400,000 per cm. The index is at 1550 nm, from that spectrum alone. The index leaves out the defects' absorption, below the Tauc gap or under 0.25 eV in r²SCAN. A nearly gapless cell's index can be a fifth from the others'.", "check_against_measurements": {"summary": "Against measurements on chalcogenide films and glasses, this method's mean error, and its root-mean-square error in a change, were: density 3% low and 4% (32 cases, and 1 with no value); Young's modulus 14% low and 20% (32 cases); index 7% high and 11% (18 cases); dielectric constant κ 4% high and 24% (8 cases, and 2 with no value); Tauc gap 22% low and 29% (27 cases). Over amorphous materials of all sorts, they were 1% high and 2% for 50 bond lengths, and 1% high and 13% for 53 coordination numbers. Between like materials the Tauc gap did no better than predicting no change. There were too few cases to judge dielectric constant κ. No formation energy or thermal conductivity was compared.", "properties": {"density": {"bar": "met", "least_change_taken_as_resolved": "10%"}, "Young's modulus": {"bar": "missed, with an error in a change of 20%, against a bar of 13% and 44% for predicting no change", "least_change_taken_as_resolved": "22%"}, "refractive index": {"bar": "missed, with an error in a change of 11%, against a bar of 3.5% and 22% for predicting no change", "least_change_taken_as_resolved": "13%"}, "mean bond length": {"bar": "missed, with an error in a change of 2.7% among films, against a bar of 2% and 22% for predicting no change", "least_change_taken_as_resolved": "4%"}, "mean coordination number": {"bar": "missed, with an error in a change of 13% (15% among films), against a bar of 10% and 69% for predicting no change", "least_change_taken_as_resolved": "17%"}}, "failed": {"Tauc gap, between like materials": "an error in a change of 29%, against a bar of 9% and 24% for predicting no change"}}, "atoms_in_the_cell": {"As": 26, "Ge": 22, "Se": 14, "Te": 35}, "density_g_per_cm3": 5.018, "youngs_modulus_gpa": 20.253, "mean_coordination": 2.722, "mean_bond_length_angstrom": 2.565, "formation_energy_ev_per_atom": 0.035, "bulk_modulus_gpa": 15.472, "shear_modulus_gpa": 7.9, "failures": [], "structure_from_the_learned_potential": {"cubic_cell_side_angstrom": 14.356, "positions_angstrom": {"As": [[7.01, 5.375, 6.279], [5.446, 6.64, 3.459], [13.142, 2.347, 2.891], [9.432, 10.358, 0.008], [2.955, 12.167, 4.903], [9.085, 12.118, 12.665], [11.428, 13.107, 2.151], [3.66, 5.448, 2.292], [1.952, 13.675, 9.3], [11.443, 12.872, 12.924], [13.666, 11.661, 4.376], [2.88, 2.448, 10.844], [2.009, 8.749, 4.61], [0.619, 1.776, 11.743], [0.185, 13.81, 11.028], [1.475, 10.852, 3.42], [2.591, 7.221, 1.009], [7.304, 5.3, 9.913], [11.723, 11.279, 0.502], [10.019, 3.683, 2.725], [12.353, 7.944, 11.959], [3.964, 0.273, 10.319], [13.734, 1.944, 0.473], [12.29, 4.628, 2.443], [12.091, 1.213, 9.159], [6.558, 4.519, 3.978]], "Ge": [[1.251, 12.655, 12.948], [6.49, 10.282, 8.802], [0.125, 2.819, 6.159], [7.883, 0.887, 0.812], [4.458, 9.043, 11.575], [5.719, 0.346, 3.744], [9.269, 12.431, 3.109], [6.197, 2.858, 11.783], [13.972, 2.776, 9.703], [11.067, 2.034, 7.054], [10.467, 6.126, 14.192], [11.516, 5.253, 8.772], [8.256, 0.704, 9.71], [9.831, 11.091, 10.564], [4.217, 11.462, 11.205], [4.252, 1.193, 5.572], [12.013, 9.907, 3.446], [3.035, 0.296, 1.543], [9.343, 4.045, 9.208], [8.633, 5.619, 3.233], [0.016, 8.674, 6.066], [6.245, 7.555, 0.653]], "Se": [[10.122, 2.269, 10.65], [5.894, 3.392, 9.441], [12.49, 7.917, 4.799], [8.499, 7.518, 1.655], [7.5, 4.799, 12.268], [5.22, 1.674, 1.861], [13.013, 4.785, 10.567], [10.17, 6.981, 11.86], [4.837, 8.567, 9.243], [5.495, 5.268, 0.728], [7.829, 11.44, 1.509], [2.543, 11.379, 9.495], [4.093, 2.995, 12.865], [6.34, 12.075, 10.364]], "Te": [[7.496, 9.238, 5.321], [12.254, 4.293, 6.31], [4.307, 9.19, 1.389], [6.13, 11.348, 6.449], [13.051, 4.598, 14.282], [5.032, 0.003, 7.707], [8.556, 2.57, 7.152], [13.9, 0.319, 6.951], [2.074, 0.246, 4.262], [8.824, 3.415, 0.434], [1.006, 10.077, 13.521], [12.346, 10.543, 11.092], [11.88, 7.828, 8.559], [0.671, 7.466, 2.77], [9.339, 6.547, 5.603], [1.882, 2.675, 0.798], [7.226, 0.561, 12.429], [1.983, 8.225, 11.724], [10.67, 0.506, 0.374], [4.992, 12.229, 3.211], [8.346, 0.359, 4.075], [12.364, 8.026, 0.255], [0.221, 13.251, 0.862], [6.786, 8.377, 12.586], [8.715, 9.034, 9.378], [11.57, 0.124, 5.435], [4.053, 3.708, 5.847], [3.789, 13.283, 13.052], [9.763, 12.967, 8.792], [1.087, 3.348, 3.756], [9.956, 10.88, 5.103], [0.203, 7.153, 8.148], [5.119, 7.289, 6.001], [13.89, 11.063, 6.901], [1.701, 3.384, 8.084]]}}, "structure_relaxed_by_dft": {"cubic_cell_side_angstrom": 14.45, "positions_angstrom": {"As": [[7.123, 5.453, 6.373], [5.499, 6.694, 3.548], [13.207, 2.328, 2.865], [9.478, 10.388, 0.051], [2.993, 12.216, 4.935], [9.119, 12.199, 12.842], [11.511, 13.126, 2.21], [3.692, 5.472, 2.385], [1.905, 13.78, 9.423], [11.491, 12.945, 13.032], [13.847, 11.739, 4.369], [2.9, 2.538, 10.836], [2.037, 8.734, 4.493], [0.693, 1.816, 11.821], [0.236, 13.914, 11.216], [1.553, 10.901, 3.376], [2.643, 7.138, 0.919], [7.339, 5.396, 9.935], [11.78, 11.337, 0.52], [10.094, 3.732, 2.722], [12.449, 8.005, 12.059], [3.967, 0.362, 10.298], [13.943, 1.917, 0.478], [12.411, 4.625, 2.371], [12.137, 1.269, 9.145], [6.604, 4.552, 4.08]], "Ge": [[1.309, 12.763, 13.164], [6.49, 10.381, 8.929], [0.092, 2.872, 6.225], [7.976, 0.753, 0.852], [4.461, 9.105, 11.714], [5.741, 0.33, 3.873], [9.325, 12.471, 3.146], [6.283, 2.868, 11.793], [14.051, 2.786, 9.777], [11.076, 2.132, 7.047], [10.46, 6.052, 14.138], [11.574, 5.317, 8.849], [8.345, 0.722, 9.776], [9.796, 11.135, 10.731], [4.208, 11.528, 11.367], [4.182, 1.234, 5.625], [12.091, 10.04, 3.446], [3.103, 0.442, 1.53], [9.389, 4.118, 9.229], [8.674, 5.655, 3.195], [0.061, 8.676, 5.969], [6.301, 7.543, 0.604]], "Se": [[10.199, 2.352, 10.673], [5.938, 3.477, 9.452], [12.567, 8.015, 4.723], [8.562, 7.511, 1.58], [7.593, 4.826, 12.272], [5.223, 1.731, 2.046], [13.101, 4.817, 10.616], [10.277, 7.037, 11.825], [4.8, 8.694, 9.364], [5.556, 5.238, 0.868], [7.889, 11.368, 1.61], [2.551, 11.49, 9.601], [4.163, 3.026, 12.86], [6.343, 12.168, 10.501]], "Te": [[7.553, 9.29, 5.514], [12.341, 4.4, 6.36], [4.29, 9.162, 1.259], [6.152, 11.429, 6.576], [13.092, 4.5, 14.29], [5.045, 0.124, 7.822], [8.556, 2.638, 7.16], [13.945, 0.359, 6.962], [2.059, 0.176, 4.254], [8.83, 3.325, 0.487], [0.963, 10.192, 13.687], [12.334, 10.608, 11.259], [12.041, 7.877, 8.575], [0.646, 7.648, 2.543], [9.421, 6.574, 5.576], [1.928, 2.819, 0.789], [7.366, 0.559, 12.433], [1.937, 8.366, 11.849], [10.763, 0.466, 0.461], [5.086, 12.304, 3.304], [8.404, 0.417, 3.93], [12.282, 7.986, 0.24], [0.255, 13.326, 1.0], [6.83, 8.365, 12.631], [8.743, 9.119, 9.418], [11.566, 0.116, 5.533], [3.976, 3.761, 5.716], [3.879, 13.264, 13.289], [9.917, 13.078, 9.018], [1.056, 3.344, 3.837], [10.027, 10.982, 5.189], [0.211, 7.113, 8.05], [5.232, 7.376, 6.105], [14.164, 11.075, 6.85], [1.705, 3.404, 8.162]]}}, "run_times": ["melt and quench on a learned NEP in LAMMPS, and an anneal on PET-MAD-S 1.6, 6 runs (97 to 103 atoms): 949 to 1,176 s each on 4 vCPUs (AMD EPYC).", "r²SCAN+rVV10 relaxation in VASP, 6 runs (97 to 103 atoms): 296 to 620 s each on 16 vCPUs (AMD EPYC, Intel Xeon).", "r²SCAN response to a field in VASP, 3 runs (97 to 103 atoms): 1,101 to 1,966 s each on 16 vCPUs (AMD EPYC, Intel Xeon).", "r²SCAN+rVV10 force constants in VASP, 3 runs (97 to 103 atoms): 443 to 1,012 s each on 16 vCPUs (AMD EPYC, Intel Xeon).", "r²SCAN+rVV10 elastic constants in VASP, 6 runs (97 to 103 atoms): 611 to 1,715 s each on 16 vCPUs (AMD EPYC).", "HSE06 levels in VASP, 4 runs (97 to 103 atoms): 135 to 239 s each on 16 vCPUs (AMD EPYC, Intel Xeon).", "r²SCAN optical spectrum in VASP, 4 runs (97 to 103 atoms): 422 to 830 s each on 16 vCPUs (AMD EPYC).", "r²SCAN response to a field in VASP, with no result: 95 s on 16 vCPUs (AMD EPYC)."]}